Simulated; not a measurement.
{"formula": "SrRu2P2", "space_group": "I4/mmm", "property": "plasma frequency and Fermi velocity", "method": {"name": "r²SCAN", "program": "The DFT code and BoltzTraP2 26.3.1", "known_error": "In our tests on 28 metals, its plasma frequencies missed the measured ones by 13% in the median and were mostly too high, most of all in the magnets Fe and FeSn, at 1.7 and 2.6 times the measured."}, "notes": ["BoltzTraP2 interpolated the bands from 187 irreducible k-points. The sums over the Fermi surface are at 300 K, without spin–orbit coupling. The plasma frequency is Drude's, unscreened. All electrons are taken to have one mean free path λ, which isn't calculated. Correlations that make electrons heavier are left out."], "values": {"plasma_frequency_eV": 3.8, "rms_fermi_velocity_1e5_m_per_s": 5.72, "resistivity_times_mean_free_path_1e-16_ohm_m2": 20.4, "lowest_plasma_frequency_eV": 3.39, "highest_plasma_frequency_eV": 3.99, "resistivity_times_mean_free_path_along_best_axis_1e-16_ohm_m2": 18.9, "resistivity_times_mean_free_path_along_worst_axis_1e-16_ohm_m2": 24.0}, "structure": {"cell": {"a": 4.029, "c": 11.359}, "sites": [["Sr", "2a", 0, 0, 0], ["Ru", "4d", 0, 0.5, 0.25], ["P", "4e", 0, 0, 0.3496]], "relaxed_in": "r²SCAN", "starting_structure": "a calculated one from the Materials Project"}, "ground_state": {"method": "r²SCAN", "program": "dft", "energy_above_hull_meV_per_atom": 0, "magnetic_order": "none"}, "notes_on_the_results": {"notes": ["The plasma frequency is 3.99 eV in the ab plane and 3.39 along c, with a root mean square of 3.80.", "The resistivity times λ is 18.9 × 10⁻¹⁶ Ω m² in the ab plane and 24.0 along c, with a harmonic mean of 20.4."]}, "run_times": {"this_property": ["r²SCAN single point with band energies, 3 runs (5 atoms, 512 k-points): from 7 s (bands at 87 k-points) to 13 s (bands at 320 k-points) on 4 vCPUs (AMD EPYC), summing to 29 s.", "BoltzTraP2, band interpolation and Boltzmann transport, 2 runs (5 atoms, 5 bands): 6 s (87 irreducible k-points) and 7 s (187 irreducible k-points) on 4 vCPUs (Intel Xeon).", "Together these used 2.8 vCPU-minutes."]}}